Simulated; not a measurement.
{"formula": "Cu3Al2Se6", "space_group": "I-42d", "property": "plasma frequency and Fermi velocity", "method": {"name": "r²SCAN", "program": "The DFT code and BoltzTraP2 26.3.1", "known_error": "In our tests on 28 metals, its plasma frequencies missed the measured ones by 13% in the median and were mostly too high, most of all in the magnets Fe and FeSn, at 1.7 and 2.6 times the measured."}, "notes": ["BoltzTraP2 interpolated the bands from 741 irreducible k-points. The sums over the Fermi surface are at 300 K, without spin–orbit coupling. The plasma frequency is Drude's, unscreened. All electrons are taken to have one mean free path λ, which isn't calculated. Correlations that make electrons heavier are left out."], "structure": {"cell": {"a": 5.44, "c": 33.046}, "sites": [["Cu", "4a", 0, 0, 0], ["Cu", "8c", 0, 0, 0.3312], ["Al", "8c", 0, 0, 0.1698], ["Se", "8d", 0.2539, 0.25, 0.125], ["Se", "16e", 0.2375, 0.7433, 0.7106]], "relaxed_in": "r²SCAN", "starting_structure": "a calculated one from the Materials Project"}, "values": {"plasma_frequency_eV": 2.18, "rms_fermi_velocity_1e5_m_per_s": 2.45, "resistivity_times_mean_free_path_1e-16_ohm_m2": 28.5, "lowest_plasma_frequency_eV": 1.78, "highest_plasma_frequency_eV": 2.36, "resistivity_times_mean_free_path_along_best_axis_1e-16_ohm_m2": 24.8, "resistivity_times_mean_free_path_along_worst_axis_1e-16_ohm_m2": 40.7}, "ground_state": {"method": "r²SCAN", "program": "dft", "energy_above_hull_meV_per_atom": 92, "magnetic_order": "none"}, "notes_on_the_results": {"notes": ["The plasma frequency is 2.36 eV in the ab plane and 1.78 along c, with a root mean square of 2.18. On their own k-mesh, these sums have 0.68 states per eV and atom at the Fermi level.", "The resistivity times λ is 24.8 × 10⁻¹⁶ Ω m² in the ab plane and 40.7 along c, with a harmonic mean of 28.5."]}, "run_times": {"this_property": ["r²SCAN single point with band energies, 10 runs (22 atoms, 100 k-points): from 32 s (bands at 65 k-points) to 4.6 min (bands at 371 k-points) on 16 vCPUs, summing to 23 min.", "BoltzTraP2, band interpolation and Boltzmann transport, 5 runs (22 atoms, 12 bands): from 2 s (119 irreducible k-points) to 6 s (741 irreducible k-points) on 4 vCPUs (Intel Xeon), summing to 17 s.", "Together these used 6.2 vCPU-hours."]}}